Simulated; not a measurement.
{"formula": "YMnCrO6", "space_group": "P-31c", "property": "lattice thermal conductivity", "of": {"temperature_K": 300}, "method": {"name": "harmonic phonons by finite displacements in r²SCAN+U", "program": "Our DFT code for the forces and phonopy 4.13 for the interpolation, with our own scripts for the force constants and sums", "known_error": "In our tests of r²SCAN, 11 of 136 crystals with a measured structure had an imaginary mode, and in 7 crystals whose lowest mode was at 20i to 73i cm⁻¹, VASP's lay within 9 cm⁻¹ of it."}, "notes": ["The remaining notes are on the crystal's structure and ground state.", "In our tests on oxides, the gap in r²SCAN with a U missed measured ones by 0.5 eV on average, and was about as often too wide as too narrow.", "r²SCAN+U can choose the wrong magnetic order, or give one to a crystal that really has none."], "structure": {"cell": {"a": 4.909, "c": 9.695}, "sites": [["Y", "2b", 0, 0, 0], ["Mn", "2c", "1/3", "2/3", 0.25], ["Cr", "2d", "2/3", "1/3", 0.25], ["O", "12i", 0.0032, 0.3726, 0.643]], "relaxed_in": "r²SCAN+U (U = 1.7 eV on Mn and 1 eV on Cr)", "starting_structure": "a calculated one from the Open Quantum Materials Database"}, "values": {"conductivity_W_per_m_K": null}, "ground_state": {"method": "r²SCAN+U", "program": "our DFT code", "energy_above_hull_meV_per_atom": 91, "magnetic_order": "ferromagnetic"}, "notes_on_the_results": {"notes": ["No conductivity was calculated, since the Boltzmann equation needs every phonon to be real.", "There are imaginary modes at 3 of the 4 wavevectors that were calculated. The lowest calculated mode is 200i cm⁻¹ at M. It has 46% of its kinetic energy on O, 29% on Cr, 13% on Y and 12% on Mn. O moves furthest. So the crystal would distort at 0 K, unless zero-point motion prevents it. Heat can make such a structure stable, which harmonic phonons can't show."]}, "run_times": {"this_property": ["Our DFT code, r²SCAN+U single point, 48 runs (spin-polarised): from 24 s (18 atoms, 384 k-points) to 4.6 min (36 atoms, 192 k-points) on 16 vCPUs (AMD EPYC), summing to 2.3 h.", "Our DFT code, PBEsol+U single point, 13 runs (18 atoms, spin-polarised): from 9 s (32 k-points, light settings) to 30 s (256 k-points) on 4 vCPUs (AMD EPYC), summing to 3.7 min.", "Our DFT code, PBEsol+U search for the lowest filling of the orbitals, 2 runs (18 atoms, 18 k-points, spin-polarised, light settings): 7 to 31 s each on 4 vCPUs (AMD EPYC).", "Our DFT code, PBEsol+U relaxation (18 atoms, 108 k-points, spin-polarised, 5 steps): 13 s on 16 vCPUs (AMD EPYC).", "Our DFT code, PBEsol+U single point with band energies, 3 runs (18 atoms, 256 k-points, spin-polarised): from 12 s (bands at 47 k-points) to 17 s (bands at 74 k-points) on 16 vCPUs (AMD EPYC), summing to 43 s.", "Our DFT code, PBEsol+U DFPT permittivity and Born charges with their ground state (18 atoms, 256 k-points, further k-points of its own for the field's response, spin-polarised): 1.8 min on 16 vCPUs (AMD EPYC).", "phonopy, phonon spectrum and thermal properties from given force constants (18 atoms): 6 s on 4 vCPUs (AMD EPYC).", "phonopy, phonon density of states from given force constants (18 atoms): 3 s on 4 vCPUs (AMD EPYC).", "Together these used 38 vCPU-hours."]}}